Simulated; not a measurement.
{"formula": "MgHfZn11", "space_group": "C2/m", "property": "orbital make-up of the electronic states", "method": {"name": "r²SCAN, with Löwdin's projections of the states", "program": "our DFT code", "known_error": "In our tests on 61 crystals, our DFT code and VASP agreed within 0.05 eV on a centre and 1 point on a share nine times in ten, but another choice of orbitals often changes a share by 10 to 60% of itself, and typically moves a centre by 0.1 eV, or by 0.3 for an early metal's d and 0.7 for a metal's p."}, "notes": ["Our DFT code projects the states on free atoms' orbitals, made orthogonal by Löwdin's method, and our own script averages over energy, so counts and shares are approximate.", "A shell's centre is the mean energy of the middle 80% of its filled states, over all its element's atoms, and its marks are the means around their 10% and 90% points. Its count includes its share of the bonds, so a formally empty shell has one too.", "In our tests against measurement (in arXiv:1505.05245 and arXiv:2007.11150), r²SCAN put the d states of Zn and Cd 1.6 to 3.2 eV too high.", "Energies are from the Fermi level, and states are counted down to −17 eV. A shell may have gaps between its marks, so its centre is a mean and needn't be a level. Weight in a distant band can pull a mark far out, and the centre too.", "Densities of states are of both spins, and are converged to about 5%, except beside narrow peaks and in dips. Those at the Fermi level are averaged over about 0.1 eV, so beside a steep edge they take in its tail.", "These states are calculated without spin–orbit coupling, which would split Hf 5d."], "caution": "Some of these results are doubtful; see the notes after them.", "structure": {"cell": {"a": 5.257, "b": 12.021, "c": 6.683, "beta": 112.84}, "sites": [["Mg", "2a", 0, 0, 0], ["Hf", "2c", 0, 0, 0.5], ["Zn", "2b", 0, 0.5, 0], ["Zn", "4f", 0.25, 0.25, 0.5], ["Zn", "8j", 0.0992, 0.3936, 0.708], ["Zn", "8j", 0.1853, 0.1788, 0.8461]], "relaxed_in": "r²SCAN", "starting_structure": "a calculated one from the Alexandria database"}, "values": {"filled_shells": {"Hf 5d": {"electrons_per_atom": 4.0, "centre_eV": -2.02, "lower_mark_eV": -6.2, "upper_mark_eV": -0.4}, "Zn 3d": {"electrons_per_atom": 10.0, "centre_eV": -7.95, "lower_mark_eV": -8.7, "upper_mark_eV": -7.4}}, "states_at_the_fermi_level_per_eV_per_atom": 0.22, "mean_states_per_eV_per_atom_in_ranges_from_the_fermi_level": {"−1.5 to 0 eV": 0.3, "−0.3 to 0 eV": 0.21, "0 to 0.3 eV": 0.23, "0 to 1.5 eV": 0.26}, "shares_at_the_fermi_level_percent": {"Hf 5d": 35, "Zn 3d": 2, "the rest": 63}, "states_at_the_fermi_level_per_eV_per_atom_of_its_element": {"Hf 5d": 1.01, "Zn 3d": 0.006}}, "ground_state": {"method": "r²SCAN", "program": "our DFT code", "energy_above_hull_meV_per_atom": 68, "magnetic_order": "none"}, "notes_on_the_results": {"notes": ["Within 1.5 eV of the Fermi level the density of states, per eV and atom and averaged over about 0.1 eV, is highest (0.46) at +1.45 eV. Within 1.5 eV of the Fermi level it is lowest (0.17) at +0.75 eV.", "The rest of the states lies in shells that aren't named, such as most elements' outer s, or in no orbital, as between the atoms. At the Fermi level it is so large that the named shells are a poor description. Most metals' empty p shells aren't projected on, so their neighbours' counts and shares take in part of that weight."]}, "run_times": {"this_property": ["Our DFT code, r²SCAN single point with density of states (13 atoms, 384 k-points, 2,475-point k-mesh for the density of states): 57 s on 16 vCPUs (AMD EPYC)."]}}